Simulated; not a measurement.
{"formula": "IrGa2Ge", "space_group": "Cmcm", "property": "relaxed structure and formation energy", "method": {"name": "r²SCAN", "program": "our DFT code", "known_error": "On alloys and other crystals with few anions or none in our tests, it missed measured formation enthalpies by 0.05 eV per atom and volumes by 1.5% on average. Its competing phases and elements may have used any of our builds. Put on one zero, their energies agreed within 0.13 meV per atom in nine of ten, but about one magnetic run in fifty ended in another state."}, "notes": ["A learned potential took the relaxation's first steps, and DFT finished it. No distortion of lower symmetry was looked for, except any that an order of spins or orbitals brings, so the crystal may be unstable against one.", "The values with spin–orbit coupling rest on a further run, with no atom moved. All the others leave it out. In our tests on six compounds, our DFT code and VASP differed by 0.01 eV per atom on average in the coupling's effect on the formation energy.", "The hull is built from a list of measured and predicted phases of these elements, in the same method. Most of those were relaxed by a learned potential and then loosely by DFT, which in a few left the potential's cell as it was.", "In our tests the cohesive energies of 22 transition metals missed by 0.4 eV per atom on average, and a compound carries its elements' errors in proportion.", "The states at the Fermi level are averaged over about 0.1 eV.", "The formation energy is relative to fcc Ir, α-Ga and diamond Ge.", "Our list of phases has no other structure of this formula, so none was compared."], "values": {"formation_energy_eV_per_atom": -0.243, "energy_above_hull_meV_per_atom": 137, "cohesive_energy_eV_per_atom": 4.41, "band_gap_eV": 0.0, "states_at_fermi_level_per_eV_per_atom": 0.26, "unenhanced_sommerfeld_coefficient_mJ_per_K2_per_mol_of_atoms": 0.61, "density_g_per_cm3": 10.28, "volume_Å3_per_atom": 16.33, "magnetic_order": "none", "formation_energy_with_spin_orbit_eV_per_atom": -0.232, "band_gap_with_spin_orbit_eV": 0.0, "states_at_fermi_level_with_spin_orbit_per_eV_per_atom": 0.26, "dimensions_of_bonding": 3, "is_polar": false, "nearest_neighbours_Å": {"Ga–Ga": 2.45, "Ir–Ge": 2.52}, "neighbours": {"Ir": "3 Ge at 2.52 Å and 6 Ga (4 at 2.63 and 2 at 2.75 Å)", "Ga": "3 Ga (1 at 2.45 and 2 at 2.72 Å), 3 Ir (2 at 2.63 and 1 at 2.75 Å) and 5 Ge (1 at 3.06, 2 at 3.09 and 2 at 3.11 Å)", "Ge": "3 Ir at 2.52 Å and 10 Ga (2 at 3.06, 4 at 3.09 and 4 at 3.11 Å)"}, "shortest_distances_of_other_pairs_Å": {"Ir–Ir": 3.58, "Ge–Ge": 3.58}, "lowest_mixture_of_other_formulas": [{"formula": "Ir4Ga9", "space_group": "I4_1/acd", "share_of_atoms": 0.684, "formation_energy_eV_per_atom": -0.486, "structure_is_by_analogy": true}, {"formula": "Ge", "share_of_atoms": 0.184}, {"formula": "Ir3Ga2Ge5", "space_group": "I4/mmm", "share_of_atoms": 0.132, "formation_energy_eV_per_atom": -0.361, "structure_is_from": "our own calculations"}], "energy_above_that_mixture_meV_per_atom": 137}, "structure": {"cell": {"a": 3.579, "b": 8.582, "c": 8.509}, "sites": [["Ir", "4c", 0, 0.2193, 0.25], ["Ga", "8f", 0, 0.3626, 0.5396], ["Ge", "4c", 0, 0.9259, 0.25]], "relaxed_in": "r²SCAN", "before_relaxation": {"source": "a calculated one from the Alexandria database", "space_group": "Cmcm", "cell": {"a": 3.581, "b": 8.722, "c": 8.599}, "sites": [["Ir", "4c", 0, 0.2212, 0.25], ["Ga", "8f", 0, 0.3632, 0.5396], ["Ge", "4c", 0, 0.9286, 0.25]]}}, "notes_on_the_results": {"notes": ["No moments survive from a start with parallel spins."]}, "run_times": {"relaxation_and_ground_state": ["The learned potential PET-MAD, first guess at the structure, which DFT may not use (8 atoms): 11 s on 4 vCPUs (AMD EPYC).", "Our DFT code, r²SCAN single point, 4 runs (8 atoms): from 8 s (240 k-points, light settings) to 15 s (640 k-points) on 4 vCPUs (AMD EPYC), summing to 45 s.", "Our DFT code, r²SCAN relaxation (8 atoms, 320 k-points, 9 steps): 21 s on 16 vCPUs (Intel Xeon).", "Our DFT code, r²SCAN single point with band energies (8 atoms, 384 k-points, bands at 283 k-points): 16 s on 16 vCPUs (Intel Xeon).", "Our DFT code, r²SCAN single point with density of states (8 atoms, 192 k-points, 1,536-point k-mesh for the density of states): 8 s on 16 vCPUs (Intel Xeon).", "Our DFT code, r²SCAN+SOC single point with density of states (8 atoms, 192 k-points, 1,536-point k-mesh for the density of states): 52 s on 16 vCPUs (Intel Xeon).", "Together these used 30 vCPU-minutes."]}}